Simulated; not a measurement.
{"formula": "Na14Mg2Te9", "space_group": "P-3", "property": "point defect", "of": {"defect": "interstitial Mg"}, "method": {"name": "r²SCAN+rVV10 supercell at one k-point, searched from several starting structures in PBEsol, corrected for its size, and set against HSE06's band edges", "program": "VASP 6.6.1, with our DFT code for the band edges and the permittivity, and pydefect 0.10.1 for the correction"}, "notes": ["Charges from +2 to 0 were calculated, in a supercell of 75 atoms whose images lie 15.1 Å apart. There, at one mean-value k-point, away from Γ, VASP relaxed 16 defect structures with PBEsol, and then, with r²SCAN+rVV10, the best at each charge that the defect held. A relaxation stops, often at its first step in the second functional, once it is predicted to gain under 4 meV more in the first or 8 meV in the second, and that gain is counted. One that runs out of steps may have up to 50 meV left. The size correction (after Kumagai and Oba) uses a static permittivity of 6.5 to 6.7 by axis.", "Only its likeliest places were calculated, so a lower one may have been missed. Only the nearest neighbours are listed, so longer bonds may be left out. HSE06 often makes so wide a gap too narrow, by a few tenths of an eV or, in the widest, by over 2 eV, so levels may lie further from one edge or both than is given, and one just inside the true gap may be missed. The edges' error also passes into the formation energies of charged states, and of those with a shallow or localised carrier.", "The remaining notes are on the crystal's structure and ground state.", "The gap in r²SCAN+rVV10 is typically 20 to 30% too narrow, by our tests.", "With spin–orbit coupling a gap in r²SCAN+rVV10 is usually too narrow, so it needn't be nearer the real one than the gap without."], "caution": "Some of these results are doubtful; see the notes after them.", "values": {"host_band_gap_eV": 3.03, "stable_charges": null, "transition_levels": [{"charges": "+2/+1", "above_valence_band_eV": null, "below_conduction_band_eV": null}, {"charges": "+1/0", "above_valence_band_eV": null, "below_conduction_band_eV": null}], "formation_energy_with_fermi_level_at_valence_band_top_eV": {"+2": -3.28, "+1": null, "0": 1.88}, "formation_energy_with_fermi_level_in_mid_gap_eV": null, "growth_for_these_energies": {"favours_the_defect": "most", "chemical_potentials_from_elements_at_0_K_eV": {"Mg": 0.0}, "in_equilibrium_with": ["the phases into which the crystal would decompose, in its place", "elemental Mg"]}, "opposite_growth": {"chemical_potentials_from_elements_at_0_K_eV": {"Mg": -2.04}, "in_equilibrium_with": ["the phases into which the crystal would decompose, in its place", "solid Na₂Te from the Materials Project", "solid Na₆MgTe₄ (structure by analogy)", "solid NaTe₃ from the Materials Project"], "adds_to_formation_energy_eV": 2.04}, "unpaired_electrons": {"+2": 0, "+1": 1, "0": 0}}, "structure": {"cell": {"a": 8.786, "c": 12.303}, "sites": [["Na", "2c", 0, 0, 0.251], ["Na", "6g", 0.0241, 0.3498, 0.0891], ["Na", "6g", 0.0538, 0.682, 0.4078], ["Mg", "2d", "1/3", "2/3", 0.7422], ["Te", "1a", 0, 0, 0], ["Te", "2d", "1/3", "2/3", 0.9715], ["Te", "6g", 0.0465, 0.6938, 0.6629]], "relaxed_in": "r²SCAN+rVV10", "starting_structure": "a calculated one from the Alexandria database"}, "ground_state": {"method": "r²SCAN+rVV10", "program": "our DFT code", "energy_above_hull_meV_per_atom": 7, "magnetic_order": "none"}, "notes_on_the_results": {"notes": ["Aligned by the mean electrostatic potential, HSE06's valence-band top lies 0.27 eV below r²SCAN+rVV10's, and its conduction-band bottom 0.04 eV above r²SCAN+rVV10's, whose gap is 2.72 eV with the supercell's settings. These values leave out spin–orbit coupling, which narrows the ground state's gap by 0.23 eV. Unless it is said below, a deep level stays put while those edges move, so its depth changes by that edge's shift.", "The charges' crossing (+2/0) lies 2.58 eV above the valence-band top.", "At a charge of +2, it has 4 Te at 2.84 to 2.93 Å, and one Na atom has moved 3.4 Å away from it. At a charge of 0, it has 4 Te at 3.29 to 3.63 Å and 6 Na at 3.33 to 3.39 Å. At a charge of +1 the defect has the localised electron. 27% of its orbital is on one Mg, with 45% in all on three Te nearby. The Mg's 4 bonds to Te, of 2.84 to 2.93 Å, lengthen by between 0.10 and 0.32 Å.", "These energies put the crystal 7 meV per atom above its competing phases of other formulas, which is within the functional's error, so it is taken as level with them, which narrows the chemical potentials' range or fixes them.", "The following capture's numbers are only for information, and aren't settled, since the energy of one of its two charges isn't. At a charge of +1 the defect can capture a hole from the valence-band top, which frees 2.42 eV. The energy that the atoms then give to phonons is too sensitive to the small forces that were left on the initial structure, so it isn't given, and nor is what follows from it. Any error in HSE06's gap passes into these energies. The hole is taken from its band's edge, though by this method it first traps itself in this crystal, by 0.22 eV, which would lower the zero-phonon line by as much.", "No run was made at a negative charge, since the search stops where PBEsol shows no level of the defect's own for more electrons, so such a state isn't ruled out. At charges of +2 and 0, seven of the structures began with this Mg exchanged with a nearby Na. Low-lying results were relaxed at neighbouring charges too. The promising ones were relaxed with r²SCAN+rVV10 too, and were to count only where they lay over 0.05 eV below the best other structure. In VASP's runs with r²SCAN+rVV10, those led to a lower structure than the rest of the search did, by 0.63 eV at +2. At +2 this Mg has taken the place of one Na, and lies 0.26 Å from that site. So the defect is there really Mg on Na's site, with an interstitial Na 3.66 Å away. At +2 that Na has 4 Te at 3.12 to 3.21 Å, 5 Na at 3.44 to 3.54 Å and 1 Mg at 3.66 Å. No barrier between the forms was calculated, so a higher one may persist, with other levels. With a shallow or a trapped carrier, the defect keeps the form that it has at the charge which binds that carrier. Not every stable charge has that form, and a level between two forms holds only in equilibrium, since the atoms have to change places. The distortions that might trap a carrier at +2 were sought only on the Mg and the atoms nearest it, which needn't include the displaced Na. Once this Mg has the site of one Na, and that atom lies about 4.0 Å away or more, the two are taken as separate defects, and aren't counted here. Those may together cost less.", "At a charge of +1 the electron is loosely trapped. In our tests such ones came out up to 1.1 eV deeper than in HSE06, so that charge's energy and levels aren't settled. That charge may be the lowest in mid-gap, so the energy there isn't settled.", "These numbers aren't settled, and are only for information. The charges that came out stable are +2, +1 and 0. With the Fermi level at the valence-band top, the formation energy came out at −0.86 eV at a charge of +1. A localised carrier's energy is from an orbital of the distorted cell without it, and moves with its band edge from r²SCAN to HSE06. Counted from the valence-band top, the runs put the level (+2/+1) at 2.42 eV and the level (+1/0) at 2.74 eV. In mid-gap the formation energy came out at −0.26 eV.", "With the Fermi level less than 1.64 eV above the valence-band top its energy is below zero, so it would form until it had pushed the Fermi level back.", "The remaining notes are on the crystal's structure and ground state.", "The ground state's band edges weren't searched for again with spin–orbit coupling, so its gap with that may be too wide."], "on_the_method": {"known_error": "This sort of defect wasn't checked systematically, but donors' levels deeper than 0.1 eV were 0.4 eV from measured ones on average, and anion vacancies' 0.6 eV; formation energies were 0.5 eV off for Schottky and Frenkel pairs, nearly all in halides, and a like calculation of neutral oxygen vacancies was 0.8 eV off."}}, "run_times": {"this_property": ["Our DFT code, r²SCAN single point (25 atoms, 18 k-points): 22 s on 4 vCPUs (Intel Xeon).", "Our DFT code, r²SCAN single point (25 atoms, 48 k-points): 14 s on 16 vCPUs (Intel Xeon).", "Our DFT code, r²SCAN single point with band energies, 3 runs (25 atoms): from 15 s (24 k-points, bands at 4 k-points) to 28 s (18 k-points, bands at 37 k-points) on 16 vCPUs (Intel Xeon), summing to 67 s.", "Our DFT code, HSE06 single point with band energies (25 atoms, 18 k-points, bands at 2 k-points): 3.5 min on 32 vCPUs (Intel Xeon).", "Our DFT code, r²SCAN DFPT Γ-point phonons, permittivity and Born charges with their ground state (25 atoms, 18 k-points, further k-points of its own for the field's response): 3.1 min on 16 vCPUs (Intel Xeon).", "pydefect, finite-size charge corrections, 15 runs: 2 to 6 s each on 4 vCPUs, summing to 40 s.", "Its runs, timed or not, include those on the perfect crystal, and any on an element, but not those behind its hull of competing phases."]}}